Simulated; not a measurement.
{"formula": "VCoGe", "space_group": "Pnma", "property": "effective masses", "method": {"name": "HSE06 without spin–orbit coupling or phonons, as the bare bands' conductivity masses, averaged over each edge's carriers at 300 K", "program": "dft"}, "notes": ["Holes at 300 K, from the DFT code's levels in HSE06, without spin–orbit coupling, which isn't set up here for magnets. The sums are on a k-mesh of 2,304 points, which is filled where there are carriers. HSE06's levels were found at 837 distinct points, and give a gap of 0.35 eV.", "HSE06 can open a false gap in a magnetic chalcogenide, pnictide or intermetallic compound of V, Cr, Fe, Co or Ni that is really a metal, or make a real gap far too wide: in one of our tests three times the measured one.", "The remaining notes are on the crystal's structure and ground state.", "r²SCAN puts the magnetic metals Cr, Fe and Co too low in energy beside many of their compounds, so one that has been made can seem unstable, most of all where that element is among its competing phases.", "r²SCAN can give a metal moments that are too large, or that the real one lacks, and can choose the wrong order.", "r²SCAN's large moments on V made several metals' volumes over 5% too large in our tests."], "caution": "Some of these results are doubtful; see the notes after them.", "values": {"electron_mass_mₑ": 1.3, "electron_mass_in_the_lightest_direction_mₑ": 0.83, "electron_mass_in_the_heaviest_direction_mₑ": 1.8, "electron_density_of_states_mass_mₑ": 2.1, "effective_density_of_conduction_states_at_300_K_per_cm3": 7.7e+19, "hole_mass_mₑ": 1.4, "hole_mass_in_the_lightest_direction_mₑ": 1.2, "hole_mass_in_the_heaviest_direction_mₑ": 1.9, "hole_density_of_states_mass_mₑ": 3.0, "effective_density_of_valence_states_at_300_K_per_cm3": 1.3e+20}, "structure": {"cell": {"a": 5.964, "b": 3.775, "c": 6.913}, "sites": [["V", "4c", 0.0232, 0.25, 0.186], ["Co", "4c", 0.1484, 0.25, 0.5507], ["Ge", "4c", 0.2643, 0.25, 0.876]], "relaxed_in": "r²SCAN", "starting_structure": "a calculated one from the Materials Project"}, "ground_state": {"method": "r²SCAN", "program": "dft", "energy_above_hull_meV_per_atom": 97, "magnetic_order": "antiferromagnetic"}, "notes_on_the_results": {"notes": ["Electrons at 300 K, from the DFT code's levels in HSE06, without spin–orbit coupling, which isn't set up here for magnets. The sums are on a k-mesh of 3,840 points, which is filled where there are carriers. HSE06's levels were found at 503 distinct points, and give a gap of 0.38 eV.", "Over all their valleys, the conductivity mass is 0.83 mₑ along a, 1.62 along c and 1.83 along b, with a harmonic mean of 1.27. The density-of-states mass is 2.12 mₑ, and so the complexity factor is 2.2, which is that mass over the conductivity mass's harmonic mean in all three directions, both unrounded, to the power 3/2. Among the calculated states within 0.1 eV of the edge, the next band of its spin lies at least 0.27 eV higher at the same wavevector.", "The magnetic cell is twice as large as the crystal's primitive cell. That folds the bands, so the next band can be the same one, brought from another wavevector.", "In these bands the largest site moment is 2.03 μB, against r²SCAN's 1.52 μB. The masses are averaged over any magnetic domains, with the moments held in their order, which a real crystal may have lost at 300 K.", "The least direct gap is only 0.38 eV. Light masses often go nearly as that gap, and then share HSE06's error in it. Their mean at 300 K can be well above the mass at the edge itself.", "Over all their valleys, the conductivity mass is 1.19 mₑ along a, 1.35 along b and 1.87 along c, with a harmonic mean of 1.42. The density-of-states mass is 3.03 mₑ, and so the complexity factor is 3.1, which is that mass over the conductivity mass's harmonic mean in all three directions, both unrounded, to the power 3/2. Among the calculated states within 0.1 eV of the edge and the valleys within 0.2 eV, the next band of its spin lies at least 0.03 eV lower at the same wavevector.", "HSE06 can misplace one valley against another by 0.1 eV. The assured values, the least that are left with any one moved that far, though none beyond 0.2 eV is moved towards the edge, are 0.92 mₑ for the density-of-states mass and 1.0 for the complexity factor. With such a move either way, of the farther valleys too, or with none, the conductivity mass is estimated at 0.77 to 1.21 mₑ in whichever direction is then lightest, and 0.96 to 2.62 in the heaviest.", "The remaining notes are on the crystal's structure and ground state.", "The crystal lies 97 meV per atom above another structure of this formula, one from Alexandria in space group F-43m.", "In its magnetic order, a distortion strains the crystal by up to 0.5% and shifts atoms by up to 0.02 Å, which is averaged out in the structure that is given."], "on_the_method": {"known_error": "We have no test on magnets or on so narrow a gap, and in our tests on 15 crystals without moments and with gaps over 1 eV, HSE06's electron masses were typically 10% from the measured ones, while holes' are less sure."}}, "run_times": {"this_property": ["HSE06 single point with band energies, 179 runs (24 atoms, 54 k-points, spin-polarised): from 12 min (bands at 7 k-points) to 54 min (bands at 6 k-points) on 32 vCPUs, summing to 61 h.", "HSE06 single point (24 atoms, 54 k-points, spin-polarised): 17 min on 16 vCPUs (AMD EPYC).", "Together these used 1949 vCPU-hours."]}}